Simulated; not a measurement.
{"formula": "Ra2CdNpO6", "space_group": "Fm-3m", "property": "orbital make-up of the electronic states", "method": {"name": "r²SCAN+U (U = 1 eV on Np), with Löwdin's projections of the states", "program": "dft", "known_error": "We haven't tested it with a U on an f shell, and without a U another choice of orbitals often changes a share by 10 to 60% of itself, and typically moves a centre by 0.1 eV, or by 0.3 for an early metal's d and 0.7 for a metal's p."}, "notes": ["The DFT code projects the states on free atoms' orbitals, made orthogonal by Löwdin's method, and our own script averages over energy, so counts and shares are approximate.", "A shell's centre is the mean energy of the middle 80% of its filled states, over all its element's atoms, and its marks are the means around their 10% and 90% points. Its count includes its share of the bonds, so a formally empty shell has one too.", "What a shell has below the lowest energy that is counted, as in the 2s bands of N, O and F, is left out, so its count can be short.", "In our tests against measurement (in arXiv:1505.05245 and arXiv:2007.11150), r²SCAN put the d states of Zn and Cd 1.6 to 3.2 eV too high.", "Energies are from the valence-band top, and states are counted down to −12 eV, or −17 for Cd 4d. A shell may have gaps between its marks, so its centre is a mean and needn't be a level. Weight in a distant band can pull a mark far out, and the centre too.", "The U lowers the filled states of the shell that it acts on and raises the empty ones, so these figures depend on its size.", "In reality the 5f states of Np are much changed by spin–orbit coupling and by correlation, which are left out, so their figures are only a rough guide.", "The shares of the highest filled and the lowest empty state are means over any states that are degenerate with them. Those within 0.3 eV can differ, since a flatter band nearby can outweigh that state.", "The rest of the states lies in shells that aren't named, such as most elements' outer s, or in no orbital, as between the atoms. Most metals' empty p shells aren't projected on, so their neighbours' counts and shares take in part of that weight.", "The empty d shell of Ra is projected on for the shares, and not for the counts.", "The d shells of Ra and Np are wide enough to take in part of the neighbours' states, so their weight in the filled states can be too high.", "The remaining notes are on the crystal's structure and ground state.", "Nearly all the compounds of Ra from which the hull is built are copies of like elements' compounds, so a missing competing phase is likelier than usual.", "The ground state's moments on neptunium are the spins alone, without the orbital moments that spin–orbit coupling brings. The real moments on neptunium, and their order, may be quite different, or they may vanish.", "With spin–orbit coupling a gap in r²SCAN+U is usually too narrow, so it needn't be nearer the real one than the gap without.", "r²SCAN+U can choose the wrong magnetic order, or give one to a crystal that really has none."], "caution": "The crystal's structure or ground state is in some doubt; see the notes after the results.", "values": {"filled_shells": {"Cd 4d": {"electrons_per_atom": 9.9, "centre_eV": -6.61, "lower_mark_eV": -6.8, "upper_mark_eV": -5.2}, "Np 6d": {"electrons_per_atom": 1.8, "centre_eV": -3.24, "lower_mark_eV": -7.3, "upper_mark_eV": -2.5}, "Np 5f": {"electrons_per_atom": 3.6, "centre_eV": -1.49, "lower_mark_eV": -2.8, "upper_mark_eV": -0.4}, "O 2p": {"electrons_per_atom": 4.9, "centre_eV": -2.04, "lower_mark_eV": -3.9, "upper_mark_eV": -0.7}}, "shares_within_0.3_eV_of_the_valence_band_top_percent": {"O 2p": 74, "Np 5f": 13, "Cd 4d": 5, "the rest": 8}, "shares_within_0.3_eV_of_the_conduction_band_bottom_percent": {"Np 5f": 83, "O 2p": 11, "Ra 6d": 2, "the rest": 3}, "shares_of_the_highest_filled_state_percent": {"O 2p": 73, "Np 5f": 13, "Cd 4d": 5, "the rest": 8}, "shares_of_the_lowest_empty_state_percent": {"Np 5f": 70, "O 2p": 11, "Ra 6d": 1, "the rest": 19}}, "structure": {"cell": {"a": 8.697}, "sites": [["Ra", "8c", 0.25, 0.25, 0.25], ["Cd", "4a", 0, 0, 0], ["Np", "4b", 0.5, 0.5, 0.5], ["O", "24e", 0.2626, 0, 0]], "relaxed_in": "r²SCAN+U (U = 1 eV on Np)", "starting_structure": "a guess, made by putting other elements into another crystal's structure, with its cell estimated from like compounds, by learned potentials and a fit to DFT's volumes"}, "ground_state": {"method": "r²SCAN+U", "program": "dft", "energy_above_hull_meV_per_atom": 0, "magnetic_order": "antiferromagnetic"}, "notes_on_the_results": {"notes": ["The remaining notes are on the crystal's structure and ground state.", "The electrons with a U may settle in several states, and this is the lowest that a search found in this cell."]}, "run_times": {"this_property": ["r²SCAN+U single point with density of states, 2 runs (20 atoms, 48 k-points, 567-point k-mesh for the density of states, spin-polarised): 35 to 37 s each on 16 vCPUs (Intel Xeon).", "Of these, the runs added for the analysis of the shells (methods run: r²SCAN+U) used 9.3 vCPU-minutes.", "Of these, the runs added for the analysis of the band edges (methods run: r²SCAN+U) used 9.9 vCPU-minutes.", "A calculation may also rest on runs that weren't added for it."]}}